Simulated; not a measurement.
{"subject": "InAs with Mg on 6.25% of the In sites (1.1×10²¹ cm⁻³)", "series": ["Dopants on 6.25% of the In sites of InAs (1.1×10²¹ cm⁻³)", "Mg on In in InAs"], "host": {"name": "InAs", "space_group": "F-43m", "conventional_vectors_ang": {"a": [6.082, 0.0, 0.0], "b": [0.0, 6.082, 0.0], "c": [0.0, 0.0, 6.082]}, "about": "Its lattice was relaxed beforehand in our DFT code, with r²SCAN+rVV10.", "conduction_edge_at": "Γ", "valence_edge_at": "Γ"}, "cell": {"about": "One neutral dopant in a periodic cell with the undoped lattice, so the dopants form an ordered array, all of them substitutional, with no pairs, clusters or compensating defects. It doesn't show whether so much can be dissolved, or how much of it would be active in a real sample. In particular, one neutral dopant can't form a negative DX centre by taking another's electron.", "formula": "In15As16Mg", "nearest_dopants_apart_ang": 10.5, "vectors_ang": [[-6.082, 6.082, 6.082], [6.082, -6.082, 6.082], [6.082, 6.082, -6.082]]}, "structure": {"method": "r²SCAN in VASP 6.6.1 (our patched build), on a k-mesh of 3×3×3, through Γ, with our own optimiser. PBEsol first relaxed 6 starts with no symmetry in a cell of 64 atoms: the dopant on its site, with its neighbours moved out or in, with a bond broken in either of two ways, and shaken. r²SCAN then relaxed the lowest few there, each with the symmetry that it nearly had, and the best once more with no symmetry and a bond stretched. The lowest, and up to three others that might be lower at this concentration, were then relaxed in this cell. A form with less symmetry is taken only if it's lower by about 0.03 eV. In r²SCAN, a dopant whose valence differs from the replaced atom's began with a moment, and unless one is given lost it, or was lower without it. A hybrid's own relaxation, which wasn't run, might trap a carrier that this leaves free.", "site": "In site, beside 4 As", "point_group": "-43m", "keeps_the_site's_symmetry": true, "dopant's_move_ang": 0.0, "bonds_ang": ["As 2.589", "As 2.589", "As 2.589", "As 2.589"], "the_replaced_atom's_bonds_ang": ["As 2.634", "As 2.634", "As 2.634", "As 2.634"], "atoms_near_the_dopant_ang": ["Mg 0.000 0.000 0.000", "As 1.495 -1.495 -1.495", "As -1.495 1.495 -1.495", "As -1.495 -1.495 1.495", "As 1.495 1.495 1.495"]}, "lattice_strain": {"method": "r²SCAN in VASP 6.6.1 (our patched build): the doped cell's stress, less the undoped cell's and corrected for the plane waves' cutoff and the forces left on its atoms, over the host's stiffness. This is the strain that would free the cell, to first order, averaged over the dopant's orientations. It includes the free carriers' own effect. The bands below are at the undoped lattice, and the gap's further change is the undoped host's under this strain, in r²SCAN.", "known_error": "Against measured lattices, for 17 dopants in Si, Ge, diamond, GaAs, GaSb and two oxides, the median error in the strain over the dopants' density was 0.25 Å³, or 9%, with every sign right, which passed our check. In those oxides, Nb's in SrTiO₃ was 1% too large, and Sn's in In₂O₃ 37% too small. It has no layered host.", "mean_linear_strain_percent": -0.168, "linear_strain_over_the_dopants'_density_ang3": -1.51, "gap's_further_change_eV": 0.028}, "bands": {"method": "Each method is a self-consistent run in VASP 6.6.1 (our patched build) on the structure above, with a Gaussian smearing of 0.08 eV and no spin–orbit coupling. Our own script unfolds its orbitals by projecting them on the host's Bloch states. A doped cell's band edge is where most of the weight of the host's edge state has gone, so the dopant's own states may lie in the gap beyond it. Where the dopant splits degenerate states, an edge or valley is the mean of those that fold onto one k-point of the cell. Changes are from the same cell with no dopant, and an edge's own shift is against the mean potential at the cores of the host's atoms beyond the dopant's neighbours. A share on an atom is that of the weight within all the atoms' spheres. Carriers count as free where over half of their orbital (or 35%, if that gives a whole number of them) lies on the host's few states nearest the edge, or nearly all on its nearest dozen, and the edge itself holds some. Two filled orbitals that share one such state evenly count as one. The plane waves reach 330 eV, with the PAW files As_GW, In_d_GW and Mg_GW. The undoped host's Fermi surface for that many carriers comes from fine k-meshes of its primitive cell, in the same method, at 0 K, and gives the rigid bands' values. The unfolded band's shift and slope at 4 pairs of k-points then give the values with the dopant, and those with the same carriers in a uniform background in its place. Those points lie away from the array's Bragg planes, on HSE06's surface for the nearest of 0.5, 1, 2 or 3 carriers in the cell. An ordered array also slows an orbital just by mixing in the host's states that it folds nearby, as a random alloy wouldn't. So the slope is divided by that which the same mixture of up to 14 of the nearest would have in the rigid bands. The Fermi level and the edges keep the array's repulsion between those states, except among nearly level ones, whose mean is taken. The optical mass is ne²/ε₀ωp², with ωp unscreened, so a measured plasma edge lies lower by about √ε∞. It has no enhancement by phonons. None of these functionals has the carriers' dynamical screening, which narrows a real doped crystal's gap, and only the hybrid has part of their exchange. The absorption edge is the lowest vertical transition that the carriers don't block, whether or not it's allowed, with no excitons or band tails. The band that holds no carriers is taken to shift as its edge does. The array folds host states near the valence edge onto each other, and the dopant's self-consistent potential mixes them. The scattering potential is the root-mean-square matrix element between those that first become nearly level, about 0.26 eV from the edge and 0.73 Å⁻¹ apart, times the cell's volume. Where a second band is nearly level at the same wavevector, the mean includes the element with it too, which may be zero by symmetry. In the Born approximation the rate of scattering between them goes as its square. It isn't a mobility, and says nothing of scattering between other states. It's left out where the dopant mixes them strongly with further levels.", "known_error": "The masses missed our check against measured plasma energies: for 10 pairs of host and dopant, HSE06's median error was 32%, and the meta-GGAs' 19 to 34%. In HSE06, Mo in In₂O₃ got no mass, and counts as a miss. P in Ge was within 1%, Sn in In₂O₃ about 10% too light, C in GaAs 45% too heavy, and Nb in SrTiO₃ 65% too light. Two labs' masses for Al in ZnO themselves differ by a factor of 1.8. The rise of the absorption edge, or of the Fermi level over the valence edge, missed our check: for 10 donors in oxides and GaN, HSE06's was always above the measured one, by a median of 0.24 eV, or 82%, and the meta-GGAs' by 0.23 to 0.29 eV. It had the right order in 39 of the 41 pairs of one lab's samples that differ by over 0.05 eV. The gap's narrowing by carriers missed our check: for Si in β-Ga₂O₃ and Zn in GaAs, HSE06 gave only about 12% of that inferred from measurements, and the meta-GGAs about 5%. In our tests on F in ZnO and Al in Si, a cutoff of 620 eV with finer grids moved the meta-GGAs' change of gap, Fermi level and mass by at most 1%. For Al in 54 atoms of Si, a finer k-mesh moved HSE06's by 3%, 1% and under 1%. The array's shape matters. For 147 dopants in two shapes of cell, scaled to one concentration, r²SCAN's change of gap differed by a median of 0.012 eV (28% of it), and for one in ten by over 0.04 eV, or more than its own size. Between two shapes of cell, for 120 donors and acceptors in r²SCAN, the dopant's effect on the Fermi level differed by a median of 0.006 eV (2% of its depth), and for one in ten by over 0.04 eV (9%). Its effect on the mass differed by under 4% of the mass for nine in ten. ", "HSE06, a screened hybrid": {"k_mesh": "2×2×2, shifted off Γ", "spin": "It was run without spin.", "outcome": "Each dopant gives 1 free hole to the host's valence band, or 1.1×10²¹ cm⁻³.", "undoped_gap_eV": 0.377, "gap_change_eV": 0.126, "conduction_edge": {"shift_eV": 0.189, "weight_kept_percent": 97, "on_the_dopant_percent": 1.1}, "valence_edge": {"shift_eV": 0.064, "weight_kept_percent": 99, "on_the_dopant_percent": 0.5}, "free_holes": {"with_the_dopant": {"fermi_level_below_the_valence_edge_eV": 0.282, "fermi_level_below_the_conduction_edge_eV": 0.785, "absorption_edge's_rise_eV": 0.673, "optical_mass_in_electron_masses": 0.491, "unscreened_plasma_energy_eV": 1.77}, "undoped_in_a_uniform_background": {"gap_change_eV": -0.011, "fermi_level_below_the_valence_edge_eV": 0.299, "absorption_edge's_rise_eV": 0.553, "optical_mass_in_electron_masses": 0.472, "unscreened_plasma_energy_eV": 1.8}, "undoped_with_rigid_bands": {"fermi_level_below_the_valence_edge_eV": 0.295, "absorption_edge's_rise_eV": 0.56, "optical_mass_in_electron_masses": 0.471, "unscreened_plasma_energy_eV": 1.8, "states_at_the_fermi_level_per_eV_cm3": 6e+21}}, "band_at_the_fermi_surface": {"slope_over_the_undoped_band's": 0.96, "at_each_pair_of_k_points": [0.96, 0.95, 0.96, 0.96], "with_only_the_seven_nearest_put_down_to_the_array": 0.96, "with_the_array's_own_slowing": 0.95, "weight_kept_percent": 97, "on_the_dopant_percent": 0.6, "mostly_in_its_shell": "p", "on_the_replaced_atom_when_undoped_percent": 1.7}, "scattering_potential_for_holes_eV_ang3": 18.0}, "r²SCAN, a meta-GGA": {"k_mesh": "6×6×6, shifted off Γ", "spin": "It was run without spin.", "outcome": "Each dopant gives 1 free hole to the host's valence band, or 1.1×10²¹ cm⁻³.", "gap_change_eV": 0.161, "conduction_edge": {"shift_eV": 0.203, "weight_kept_percent": 96, "on_the_dopant_percent": 1.0}, "valence_edge": {"shift_eV": 0.042, "weight_kept_percent": 99, "on_the_dopant_percent": 0.4}, "free_holes": {"with_the_dopant": {"fermi_level_below_the_valence_edge_eV": 0.263, "fermi_level_below_the_conduction_edge_eV": 0.552, "absorption_edge's_rise_eV": 0.686, "optical_mass_in_electron_masses": 0.52, "unscreened_plasma_energy_eV": 1.72}, "undoped_in_a_uniform_background": {"gap_change_eV": 0.021, "fermi_level_below_the_valence_edge_eV": 0.28, "absorption_edge's_rise_eV": 0.563, "optical_mass_in_electron_masses": 0.497, "unscreened_plasma_energy_eV": 1.76}, "undoped_with_rigid_bands": {"fermi_level_below_the_valence_edge_eV": 0.282, "absorption_edge's_rise_eV": 0.545, "optical_mass_in_electron_masses": 0.492, "unscreened_plasma_energy_eV": 1.77, "states_at_the_fermi_level_per_eV_cm3": 6.3e+21}, "rigid_bands'_change_with_spin_orbit_coupling": {"fermi_level's_depth_eV": 0.102, "optical_mass_percent": 21}}, "band_at_the_fermi_surface": {"slope_over_the_undoped_band's": 0.94, "at_each_pair_of_k_points": [0.94, 0.94, 0.95, 0.95], "with_only_the_seven_nearest_put_down_to_the_array": 0.94, "with_the_array's_own_slowing": 0.94, "weight_kept_percent": 97, "on_the_dopant_percent": 0.7, "mostly_in_its_shell": "p", "on_the_replaced_atom_when_undoped_percent": 1.7}, "scattering_potential_for_holes_eV_ang3": 19.0}, "TASK, a meta-GGA made for band gaps": {"k_mesh": "6×6×6, shifted off Γ", "spin": "It was run without spin.", "outcome": "Each dopant gives 1 free hole to the host's valence band, or 1.1×10²¹ cm⁻³.", "gap_change_eV": 0.191, "conduction_edge": {"shift_eV": 0.234, "weight_kept_percent": 95, "on_the_dopant_percent": 0.8}, "valence_edge": {"shift_eV": 0.043, "weight_kept_percent": 99, "on_the_dopant_percent": 0.4}, "free_holes": {"with_the_dopant": {"fermi_level_below_the_valence_edge_eV": 0.271, "fermi_level_below_the_conduction_edge_eV": 1.116, "absorption_edge's_rise_eV": 0.713, "optical_mass_in_electron_masses": 0.509, "unscreened_plasma_energy_eV": 1.74}, "undoped_in_a_uniform_background": {"gap_change_eV": 0.024, "fermi_level_below_the_valence_edge_eV": 0.29, "absorption_edge's_rise_eV": 0.563, "optical_mass_in_electron_masses": 0.483, "unscreened_plasma_energy_eV": 1.78}, "undoped_with_rigid_bands": {"fermi_level_below_the_valence_edge_eV": 0.292, "absorption_edge's_rise_eV": 0.542, "optical_mass_in_electron_masses": 0.478, "unscreened_plasma_energy_eV": 1.79, "states_at_the_fermi_level_per_eV_cm3": 6.1e+21}}, "band_at_the_fermi_surface": {"slope_over_the_undoped_band's": 0.94, "at_each_pair_of_k_points": [0.94, 0.93, 0.94, 0.94], "with_only_the_seven_nearest_put_down_to_the_array": 0.94, "with_the_array's_own_slowing": 0.93, "weight_kept_percent": 97, "on_the_dopant_percent": 0.6, "mostly_in_its_shell": "p", "on_the_replaced_atom_when_undoped_percent": 1.6}, "scattering_potential_for_holes_eV_ang3": 19.0}, "LAK, a meta-GGA made for gaps and bonding": {"k_mesh": "6×6×6, shifted off Γ", "spin": "It was run without spin.", "outcome": "Each dopant gives 1 free hole to the host's valence band, or 1.1×10²¹ cm⁻³.", "gap_change_eV": 0.137, "conduction_edge": {"shift_eV": 0.187, "weight_kept_percent": 96, "on_the_dopant_percent": 0.9}, "valence_edge": {"shift_eV": 0.05, "weight_kept_percent": 99, "on_the_dopant_percent": 0.5}, "free_holes": {"with_the_dopant": {"fermi_level_below_the_valence_edge_eV": 0.255, "fermi_level_below_the_conduction_edge_eV": 0.982, "absorption_edge's_rise_eV": 0.631, "optical_mass_in_electron_masses": 0.538, "unscreened_plasma_energy_eV": 1.69}, "undoped_in_a_uniform_background": {"gap_change_eV": 0.009, "fermi_level_below_the_valence_edge_eV": 0.271, "absorption_edge's_rise_eV": 0.519, "optical_mass_in_electron_masses": 0.514, "unscreened_plasma_energy_eV": 1.73}, "undoped_with_rigid_bands": {"fermi_level_below_the_valence_edge_eV": 0.273, "absorption_edge's_rise_eV": 0.511, "optical_mass_in_electron_masses": 0.509, "unscreened_plasma_energy_eV": 1.73, "states_at_the_fermi_level_per_eV_cm3": 6.5e+21}}, "band_at_the_fermi_surface": {"slope_over_the_undoped_band's": 0.95, "at_each_pair_of_k_points": [0.94, 0.94, 0.95, 0.95], "with_only_the_seven_nearest_put_down_to_the_array": 0.95, "with_the_array's_own_slowing": 0.94, "weight_kept_percent": 97, "on_the_dopant_percent": 0.7, "mostly_in_its_shell": "p", "on_the_replaced_atom_when_undoped_percent": 1.7}, "scattering_potential_for_holes_eV_ang3": 18.0}}, "run_times": ["PBEsol relaxation of a doped cell in VASP, 6 runs (64 atoms): 181 to 436 s each on 8 vCPUs (AMD EPYC).", "r²SCAN relaxation of a doped cell in VASP, 2 runs (64 atoms): 539 to 3,734 s each on 32 vCPUs (AMD EPYC).", "r²SCAN relaxation of a doped cell in VASP (32 atoms): 596 s on 8 vCPUs (AMD EPYC).", "r²SCAN bands of the doped cell in VASP (32 atoms): 607 s on 16 vCPUs (AMD EPYC).", "r²SCAN stress of the doped cell in VASP (32 atoms): 1,028 s on 16 vCPUs (Intel Xeon).", "r²SCAN stress of the undoped cell in VASP (32 atoms): 982 s on 16 vCPUs (AMD EPYC).", "r²SCAN bands of the undoped cell in VASP (32 atoms): 598 s on 16 vCPUs (AMD EPYC).", "r²SCAN bands of the undoped cell with carriers in a uniform background in VASP (32 atoms): 562 s on 16 vCPUs (AMD EPYC).", "TASK bands of the doped cell in VASP (32 atoms): 829 s on 16 vCPUs (AMD EPYC).", "TASK bands of the undoped cell in VASP (32 atoms): 572 s on 16 vCPUs (AMD EPYC).", "TASK bands of the undoped cell with carriers in a uniform background in VASP (32 atoms): 587 s on 16 vCPUs (AMD EPYC).", "LAK bands of the doped cell in VASP (32 atoms): 731 s on 16 vCPUs (AMD EPYC).", "LAK bands of the undoped cell in VASP (32 atoms): 793 s on 16 vCPUs (AMD EPYC).", "LAK bands of the undoped cell with carriers in a uniform background in VASP (32 atoms): 782 s on 16 vCPUs (AMD EPYC).", "HSE06 bands of the doped cell in VASP (32 atoms): 1,698 s on 32 vCPUs (AMD EPYC).", "HSE06 bands of the undoped cell in VASP (32 atoms): 1,558 s on 32 vCPUs (AMD EPYC).", "HSE06 bands of the undoped cell with carriers in a uniform background in VASP (32 atoms): 1,735 s on 32 vCPUs (AMD EPYC)."]}